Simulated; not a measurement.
{"formula": "La2RuAuIn", "space_group": "P2_1/m", "property": "electric field gradients and quadrupole couplings", "method": {"name": "r²SCAN", "program": "dft", "known_error": "These runs use's own PAW data, which differ from the ground state's."}, "notes": ["The gradients are for atoms at rest. Vzz is the tensor's principal value of largest size. A coupling is the size of eQVzz/h, for the isotope's tabulated quadrupole moment Q (Stone, IAEA, INDC(NDS)-0833, 2021). A site's number counts its element's sites in the structure's order.", "Spin–orbit coupling is left out, which can move the gradients at and beside Au and In. In our tests it moved some heavy elements' by next to nothing, and Bi's in Bi₂Se₃ by over half."], "caution": "Some of these results are doubtful; see the notes after them.", "values": {"sites": {"La1": {"Vzz_1e21_V_per_m2": -5.95, "asymmetry": 0.88, "isotope": "139La", "quadrupole_coupling_size_MHz": 29.6, "highest_NQR_line_MHz": 5.82}, "La2": {"Vzz_1e21_V_per_m2": -5.19, "asymmetry": 0.46, "isotope": "139La", "quadrupole_coupling_size_MHz": 25.9, "highest_NQR_line_MHz": 5.42}, "Ru": {"Vzz_1e21_V_per_m2": -16.8, "asymmetry": 0.18, "isotope": "101Ru", "quadrupole_coupling_size_MHz": 187, "highest_NQR_line_MHz": 55.8}, "Au": {"Vzz_1e21_V_per_m2": 20.7, "asymmetry": 0.96, "Vzz_axis": "at 85° to its shortest bond (to In)", "isotope": "197Au", "quadrupole_coupling_size_MHz": 273, "highest_NQR_line_MHz": 156}, "In": {"Vzz_1e21_V_per_m2": -18.5, "asymmetry": 0.04, "isotope": "115In", "quadrupole_coupling_size_MHz": 345, "highest_NQR_line_MHz": 57.5}}}, "structure": {"cell": {"a": 7.962, "b": 4.134, "c": 8.288, "beta": 109.49}, "sites": [["La", "2e", 0.0385, 0.25, 0.2382], ["La", "2e", 0.6472, 0.25, 0.3801], ["Ru", "2e", 0.1119, 0.25, 0.63], ["Au", "2e", 0.6709, 0.25, 0.7917], ["In", "2e", 0.3369, 0.25, 0.958]], "relaxed_in": "r²SCAN", "starting_structure": "a calculated one from the Alexandria database"}, "ground_state": {"method": "r²SCAN", "program": "dft", "energy_above_hull_meV_per_atom": 41, "magnetic_order": "none"}, "notes_on_the_results": {"notes": ["By Löwdin's projections in the DFT code, Au's d orbitals hold 9.61 electrons, and dxy + dx²−y² − (dxz + dyz)/2 − dz² is −0.01, with z along the axis of Vzz. These counts move charge from anions to cations, so they compare only between sites with like neighbours, and to about 0.03 electron. A positive imbalance makes Vzz more positive, but uneven p orbitals, which aren't counted, often outweigh it.", "The gradient at Au is less sure than the known error says. Those of linear gold(I) were 11 to 38% too small, and those of square-planar gold(III) up to 1.9 mm/s off, most of all where the measured one is near zero.", "At La1, La2, Ru and In, a coarser mesh of k-points may change the gradient by up to a quarter, or by 0.04 × 10²¹ V/m² where it is small.", "Where the asymmetry is near 1, Vzz's sign and axis say little."]}, "run_times": {"this_property": ["r²SCAN single point with electric field gradients (10 atoms, 1,584 k-points): 1.8 min on 16 vCPUs (Intel Xeon).", "r²SCAN single point with electric field gradients on a coarser k-mesh as a check (10 atoms, 704 k-points): 4.2 min on 4 vCPUs (Intel Xeon).", "r²SCAN single point (10 atoms, 360 k-points): 21 s on 16 vCPUs (AMD EPYC).", "Together these used 52 vCPU-minutes."]}}